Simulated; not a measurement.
{"material": "amorphous Sb₂₅Ge₁₀Se₅₅S₁₀", "nominal_atomic_percent": {"Ge": 10.0, "S": 10.0, "Sb": 25.0, "Se": 55.0}, "how_its_cells_were_made": "A learned potential (a NEP) cooled 6 melts of about 100 atoms (starting temperature 1200 K) at 0.7 K/ps, under 0.3 GPa, and another, PET-MAD, annealed them. VASP, in r²SCAN+rVV10 without spin, then relaxed each glass's atoms and volume at 0 K. The melts were cooled under a load, which was chosen to bring six trial glasses near their measured densities. So fast a quench leaves more disorder than a real glass has, and the composition may really crystallise or unmix.", "cell": "Number 4 of 6. One cell's values scatter about the glass's.", "atoms_in_the_cell": {"Ge": 10, "S": 10, "Sb": 26, "Se": 56}, "structure": {"method": "A learned potential's quench, last relaxed in r²SCAN+rVV10 by our DFT code.", "cubic_cell_side_angstrom": 14.505, "positions_angstrom": {"Ge": [[7.4, 2.27, 10.68], [5.38, 8.19, 12.86], [0.34, 4.1, 7.77], [1.08, 7.86, 3.22], [10.0, 9.3, 7.44], [0.66, 10.67, 1.59], [4.42, 7.65, 4.53], [0.11, 2.39, 1.87], [8.41, 10.26, 12.89], [12.01, 4.9, 6.31]], "S": [[0.19, 9.48, 4.56], [5.1, 6.06, 13.42], [5.09, 0.52, 13.9], [10.84, 5.65, 4.63], [8.61, 7.59, 7.68], [2.51, 6.5, 4.33], [11.83, 5.92, 11.82], [3.25, 12.93, 12.1], [13.77, 2.99, 3.79], [2.04, 8.87, 1.5]], "Sb": [[7.89, 0.82, 2.46], [8.03, 3.9, 7.85], [10.54, 12.86, 3.46], [9.99, 3.6, 13.09], [8.11, 5.25, 1.63], [11.58, 1.82, 4.08], [2.97, 1.54, 7.32], [13.86, 7.2, 11.14], [11.68, 11.77, 9.7], [4.91, 12.53, 14.02], [8.88, 13.4, 13.98], [13.04, 10.83, 13.47], [10.66, 7.44, 13.35], [0.85, 11.13, 8.01], [2.45, 0.54, 0.26], [1.4, 3.69, 11.02], [4.14, 5.74, 1.17], [12.34, 0.82, 10.37], [5.65, 3.48, 4.53], [5.71, 10.26, 7.24], [2.88, 9.41, 10.08], [4.01, 0.61, 11.46], [12.82, 1.06, 13.86], [4.79, 13.21, 4.72], [7.99, 7.26, 5.23], [11.89, 7.67, 3.59]], "Se": [[10.5, 13.71, 11.2], [14.26, 5.62, 6.09], [13.77, 8.34, 13.47], [5.69, 3.7, 1.39], [14.29, 0.07, 11.99], [9.92, 11.08, 0.03], [3.42, 9.51, 12.75], [7.2, 12.96, 1.52], [12.24, 8.55, 7.75], [6.5, 2.2, 6.7], [9.24, 2.02, 9.22], [4.42, 7.31, 9.71], [12.54, 13.96, 4.66], [11.38, 5.66, 8.5], [7.8, 2.14, 13.0], [13.85, 3.42, 14.36], [4.1, 11.4, 9.0], [6.57, 4.36, 9.99], [5.62, 7.55, 2.48], [2.45, 2.47, 2.08], [9.93, 9.86, 5.1], [5.34, 1.02, 3.46], [1.38, 5.96, 12.27], [11.56, 2.59, 6.58], [8.61, 5.77, 13.05], [9.36, 11.27, 8.57], [2.41, 4.64, 8.76], [1.55, 8.64, 7.9], [10.02, 3.52, 1.17], [4.14, 9.94, 5.11], [0.65, 10.8, 10.61], [0.41, 1.88, 6.96], [9.85, 7.55, 2.07], [0.91, 11.8, 14.08], [9.7, 8.99, 11.39], [7.29, 12.09, 11.97], [7.57, 9.85, 4.77], [8.84, 14.45, 4.7], [14.24, 0.08, 1.33], [3.57, 3.06, 12.28], [5.63, 6.55, 6.24], [10.59, 14.5, 1.43], [12.8, 10.36, 1.56], [2.56, 13.94, 5.77], [2.16, 0.57, 9.59], [13.91, 6.39, 2.46], [7.01, 9.04, 14.38], [6.35, 8.16, 10.67], [1.13, 11.37, 3.83], [6.09, 0.4, 10.01], [12.82, 13.72, 8.41], [12.85, 10.82, 7.15], [3.24, 13.03, 1.66], [13.09, 4.27, 9.46], [8.12, 4.01, 4.1], [6.24, 12.81, 6.87]]}}, "density": {"method": "The volume that VASP's r²SCAN+rVV10 gave after the learned potential's quench.", "known_error": "It was about 4% under the measured density in 32 chalcogenide glasses and films.", "g_per_cm3": 4.7}, "thermal_conductivity": {"method": "Calculated by the harmonic theory of Allen and Feldman, in r²SCAN+rVV10 without spin, by our plane-wave PAW DFT code. That relaxed the cell's atoms again at its volume, to 0.003 eV/Å, and found its force constants by perturbation theory, at 300 eV and Γ. They were interpolated to 4×4×4 wavevectors, with the long-ranged forces of the Born charges. A mode's diffusivity sums its couplings to the others by the heat flux, and we gave that sum's delta function a Gaussian's standard deviation of 0.37 meV, which is four spacings of the lower half of the modes. The modes have Bose–Einstein statistics, and the structure is frozen at every temperature. Anharmonicity, the long free paths of sound waves, any electrons' heat and a film's interfaces are left out.", "known_error": "It usually reads low, and it failed its check on changes. For about 35 chalcogenide glasses and films at room temperature, it gave a median of about 0.75 of the measured value, and 0.6 to 1.15 for eight in ten. Most bulk selenides read about 0.7, as did Ge₂Sb₂Te₅, the best-measured film, while one laboratory's films and two Te-rich glasses mostly read high. It followed the changes among bulk Ge–Ga–Se glasses, but among like tellurides it did worse than assuming none. Other temperatures are unchecked, and many such glasses soften or crystallise below 600 K.", "at_300_k_w_per_m_k": 0.15, "along_x_y_and_z_at_300_k_w_per_m_k": [0.171, 0.132, 0.149], "by_temperature_w_per_m_k": {"100 K": 0.135, "150 K": 0.144, "200 K": 0.148, "250 K": 0.149, "300 K": 0.15, "400 K": 0.151, "500 K": 0.152, "600 K": 0.152}}, "dielectric_response": {"method": "Perturbation theory in r²SCAN+rVV10 by our DFT code, on one shifted k-point, with the ions' part from the harmonic modes at Γ. One soft mode can dominate that part in a cell.", "known_error": "These weren't checked against measurements, and defect levels in a quenched cell's gap can inflate them. In 99 chalcogenide cells the electronic constant was a median 6% above that of a method in VASP, and the static one 9%. In this cell, the program warned that the k-points may be too few for this response.", "electronic_dielectric_constant": 8.62, "static_dielectric_constant": 16.1, "mean_born_charges_e": {"Ge": 2.66, "S": -1.86, "Sb": 2.94, "Se": -1.51}}, "run_times": ["r²SCAN+rVV10 relaxation, perturbation theory with a field and Allen–Feldman sums in our DFT code (102 atoms): 1,287 s on 16 vCPUs (AMD EPYC)."]}